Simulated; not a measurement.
{"formula": "Sc6IrSn2", "space_group": "P-62m", "property": "Bader charges", "method": {"name": "r²SCAN, with Bader's analysis of the density", "program": "our DFT code", "known_error": "In our tests on over 100 crystals, our DFT code's and VASP's mean charges of an element differed by 0.01 e in the median, and by about 0.3 e at most, in perchlorates, where our DFT code's match a calculation with all the electrons."}, "notes": ["A Bader charge is not an oxidation state: in a salt it's usually smaller, and in an alloy it also counts how the atoms share the space.", "Our own script averages the atoms' charges, and gives any maximum of the density on a bond between two like atoms of a non-metal or metalloid to those atoms.", "Electrons between the atoms, as in an electride, count as an atom's unless the density has a maximum there.", "The values leave out spin–orbit coupling."], "caution": "The crystal's structure or ground state is in some doubt; see the notes after the results.", "structure": {"cell": {"a": 7.821, "c": 3.836}, "sites": [["Sc", "3f", 0.392, 0, 0], ["Sc", "3g", 0.7588, 0, 0.5], ["Ir", "1a", 0, 0, 0], ["Sn", "2d", "1/3", "2/3", 0.5]], "relaxed_in": "r²SCAN", "starting_structure": "a calculated one from the Alexandria database"}, "values": {"mean_charges_e": {"Sc": 1.39, "Ir": -3.72, "Sn": -2.32}, "mean_basin_volumes_Å3": {"Sc": 13.5, "Ir": 40.7, "Sn": 40.8}}, "ground_state": {"method": "r²SCAN", "program": "our DFT code", "energy_above_hull_meV_per_atom": 37, "magnetic_order": "ferromagnetic"}, "notes_on_the_results": {"notes": ["The remaining notes are on the crystal's structure and ground state.", "DFT often gives a metal weak moments that the real one lacks, so this one's may not be real."]}, "run_times": {"this_property": ["Our DFT code, r²SCAN single point with Bader charges (9 atoms, 624 k-points, spin-polarised): 2.1 min on 4 vCPUs (AMD EPYC)."]}}